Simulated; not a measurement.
{"property": "capture of carriers at a defect's level", "host": "Hf₀.₅Zr₀.₅O₂ in hafnia's polar orthorhombic form, with Hf and Zr in alternate (001) planes", "formula": "HfZrO4", "space_group": "Pc", "defect": "Ti on a site of Hf next to an interstitial H", "symbol": "Ti_Hf–H_i", "level": "(+1/0)", "series": ["Capture at the levels of Ti_Hf–H_i in Hf₀.₅Zr₀.₅O₂ in hafnia's polar orthorhombic form, with Hf and Zr in alternate (001) planes", "Capture at the (+1/0) level of Ti_Hf in Hf₀.₅Zr₀.₅O₂ in hafnia's polar orthorhombic form, with Hf and Zr in alternate (001) planes, alone and with a neighbouring defect", "Capture at the (+1/0) level of H_i in Hf₀.₅Zr₀.₅O₂ in hafnia's polar orthorhombic form, with Hf and Zr in alternate (001) planes, alone and with a neighbouring defect"], "method": "Every value is calculated by DFT, and not measured, in our plane-wave PAW DFT code. Each is under its method's name: the screened hybrid HSE06; DD-r²SCAN, which is r²SCAN with a share of 1/ε∞ = 0.205 of unscreened exact exchange; the middle-range hybrid HISS; or plain r²SCAN, whose gap is too narrow. The cell has 144 sites, on r²SCAN's lattice, with one mean-value k-point and smooth cutoffs centred on 510 eV (HSE06 and HISS) and 540 eV (DD-r²SCAN and r²SCAN). Each charge's start came from a search of many sites, shapes and spins in r²SCAN and HSE06, on an earlier build. HSE06 relaxed those starts. To find two states that a downhill path joins, one charge's structure is then given the other charge and relaxed. Each method relaxed both states at those spins, and followed each along the line through the minima, with closed shells kept unpolarised. Lower electronic states were searched for at both minima's structures, and not at the other points. The points take a looser SCF tolerance than the default, which moved a test's energy by under 0.2 meV. Where the carrier leaves its orbital on the defect, the difference of the two curves is extended as a straight line. Levels have Kumagai and Oba's correction (Phys. Rev. B 89, 195205), and count from that method's own band edges. The ions beyond the cell are added, as a second vibration that a point charge displaces, to the relaxation energies, Huang–Rhys factors, light, barriers and cross-sections. Cross-sections follow Alkauskas, Yan and Van de Walle (Phys. Rev. B 90, 075202), on each method's anharmonic curves. All take HSE06's electron–phonon coupling with the bands within 26 meV of the edge, uncorrected for the cell's charge, and a point charge's Sommerfeld factor at HSE06's harmonic mean mass. That analysis is by our own code. There is no spin–orbit coupling, dispersion term, vibrational entropy or narrowing of the gap by vibrations.", "lab_check": {"result": "This kind missed most of the marks that were set before it was compared with measurements. Only its levels passed. The figures are HSE06's, mostly for Si, Ge and GaN, and no gate oxide or silicon nitride was checked.", "levels": "Passed in HSE06 and DD-r²SCAN, and missed in the other two. 55 of 57 were found, and missed by 0.13 eV on average (10% of the gap), and by up to 0.67. DD-r²SCAN's missed by 0.13, HISS's by 0.18 and r²SCAN's by 0.28. Differences within a host missed by 0.14 eV, which is 90% of their mean size, though those over 0.2 eV had the right sign in 93% of pairs. The only three in oxides (Ga₂O₃ and ZnO) were all about 0.4 eV too shallow (34 to 71% of their depth). HSE06's gaps of GaN and AlN are 8% too narrow, and the other hybrids' 5 to 16% too wide. Oxides' gaps may be further off.", "relaxation_energies": "Missed. 20 were too large by 0.17 eV on average (53% of the measured mean), as an offset and not a factor, and the other hybrids' were larger still. In GaN about 0.07 eV of that comes from how the measured ones are defined. Changes within a host were good to 28%, and those over 0.1 eV had the right sign in 96% of pairs. Ten phonon energies were 37% too low, largely as they leave out the ions beyond the cell.", "light": "Missed. All 16 energies were too low, by 0.45 eV on average (17%; DD-r²SCAN's missed by 12% and HISS's by 11%) and by up to 1.3 in ZnO, though changes over 0.2 eV within a host all had the right sign. Ten widths in GaN were within 11% on average, but their order was unreliable.", "cross_sections": "Missed badly. 30 of 44 got a value. The 16 that release under three times their relaxation energy were off by a median factor of 10, and by up to 10⁵. The other 14 were off by a median factor of about 6,000, and by up to 10¹⁰ or more, nearly all too low, as were all 7 at attractive centres.", "barriers": "Missed. The cross-sections' own had a value for only 11, which missed by 0.02 eV on average, or as much as their size. Of the 16 classical barriers on the curves, 8 were under 0.1 eV, and the rest were 0.12 to 2.3 eV. So a high barrier or a small cross-section here doesn't show that the real capture is slow."}, "known_error": "A random sample, of 69 levels of 25 defects, was repeated in HSE06 in a cell about twice as large, at one k-point. In gaps over 2 eV the levels moved by 0.3% of the gap on average, the relaxation energies by 1.5% of their mean and the barriers by 5% of theirs. In narrower gaps those were 1.3%, 7% and 27%, the last mostly in a few cases. Cross-sections typically moved under twofold, but at worst by over 10⁵ (in Ge). By the later, fuller set of those repeats, about one in nine distances between the minima, and one in seven Huang–Rhys factors, moved by 10% or more. Searching 26 crossings in all coordinates changed their barriers by about 20% of their mean, and lowered 5 by over 0.1 eV. In a small cell, VASP's HSE06 repeated 172 sums of the two relaxation energies to 0.3% of their mean in the wider gaps, and to 0.5% in the narrower. In one more it ended in another electronic state, and was 55% higher. A barrier that rests on an extended curve is rough. Searching 61 defects again, with three times the random moves, found a lower state at 7 of their 183 stable charges (4%).", "definitions": "Q is the mass-weighted distance along the straight line from the higher charge's minimum (x = 0) to the lower's (x = 1). A charge's relaxation energy is its energy at the other's structure above its own minimum. Its phonon energy is from the cell's curvature along Q about that minimum, and its Huang–Rhys factor counts the phonons in its relaxation. A barrier on the curves is the least classical energy at which the two states meet, with the carrier at its band's edge. Tunnelling or a crossing off the line can make a real activation energy far lower, and a repulsive centre's field adds to it. Marcus's is (released − λ)²/4λ, for the mean relaxation energy λ, where the two are within twofold. A capture is inverted if it releases more than the final charge's relaxation energy. Light's energies are vertical ones, between the level and that band's edge. They're given where they lie in the gap and both charges keep the carrier on the defect, and don't show that it glows. A width is at half height, for a Gaussian. It takes one vibration along the line for all those in the cell, and so is narrower than they would give wherever soft and stiff ones both take part. A cross-section is for direct capture by many phonons alone, into one final structure, and is the coefficient over √(3kT/m), with the density-of-states mass. It leaves out capture through excited or hydrogen-like states, other vibrations, Auger capture and light, so a real one can be far larger. The carrier is taken to be in its band, though many oxides trap holes by themselves. A host's atom between the sites, with an empty site beside it, has sometimes just swung aside by about 1 Å, with its bonds whole. A small v is a vacancy.", "notes_with_values_in_HSE06_unless_they_name_another_method": ["In this host HSE06 traps a hole with no defect, about 0.35 eV from its band's edge. So a defect binds one only by as much as its level is deeper than that."], "band_gap_eV": {"HSE06": 5.62, "DD-r²SCAN": 6.33, "HISS": 6.49, "r²SCAN": 4.47}, "level_above_valence_band_eV": {"HSE06": 3.35, "DD-r²SCAN": 3.61, "HISS": 3.52, "r²SCAN": 2.94}, "distance_between_the_minima_u½Å": {"HSE06": 1.54, "DD-r²SCAN": 1.54, "HISS": 1.56, "r²SCAN": 1.41}, "longest_move_of_an_atom_Å": {"HSE06": 0.12, "DD-r²SCAN": 0.12, "HISS": 0.12, "r²SCAN": 0.1}, "part_of_each_relaxation_energy_from_ions_beyond_the_cell_eV": 0.29, "states": [{"charge": 1, "net_spin_μB": 0, "structure_in_HSE06": "One H lies between the sites, with 1 O at 0.97 Å. One Ti lies on a 7-fold site of Hf, with 7 O at 1.95 to 2.27 Å and 1 H at 2.34 Å. Those two atoms are 2.34 Å apart.", "relaxation_energy_eV": {"HSE06": 0.99, "DD-r²SCAN": 1.02, "HISS": 1.09, "r²SCAN": 0.88}, "phonon_energy_meV": {"HSE06": 52, "DD-r²SCAN": 53, "HISS": 55, "r²SCAN": 51}, "Huang_Rhys_factor": {"HSE06": 17.0, "DD-r²SCAN": 17.0, "HISS": 18.0, "r²SCAN": 15.0}}, {"charge": 0, "net_spin_μB": 1, "structure_in_HSE06": "One H lies between the sites, with 1 O at 0.97 Å. One Ti lies on a 7-fold site of Hf, with 7 O at 2.07 to 2.36 Å and 1 H at 2.31 Å. Those two atoms are 2.31 Å apart.", "relaxation_energy_eV": {"HSE06": 1.01, "DD-r²SCAN": 1.04, "HISS": 1.12, "r²SCAN": 0.86}, "phonon_energy_meV": {"HSE06": 50, "DD-r²SCAN": 50, "HISS": 52, "r²SCAN": 49}, "Huang_Rhys_factor": {"HSE06": 18.0, "DD-r²SCAN": 18.0, "HISS": 19.0, "r²SCAN": 15.0}}], "electron_capture": {"reaction": "Ti_Hf–H_i(+1) + e⁻ → Ti_Hf–H_i(0)", "centre": "attractive", "energy_released_eV": {"HSE06": 2.27, "DD-r²SCAN": 2.72, "HISS": 2.98, "r²SCAN": 1.53}, "barrier_rests_on_an_extended_curve_in": "HISS and r²SCAN", "Marcus's_barrier_eV": {"HSE06": 0.4, "DD-r²SCAN": 0.69, "HISS": 0.79, "r²SCAN": 0.12}, "emitted_light_eV": {"HSE06": 1.26, "DD-r²SCAN": 1.68, "HISS": 1.86, "r²SCAN": 0.66}, "its_width_at_0_K_eV": {"HSE06": 0.58, "DD-r²SCAN": 0.59, "HISS": 0.62, "r²SCAN": 0.53}, "absorbed_light_that_frees_the_carrier_eV": {"HSE06": 3.27, "DD-r²SCAN": 3.74, "HISS": 4.07, "r²SCAN": 2.41}, "doubts_on_the_cross_section": "An attractive centre often captures much faster through its hydrogen-like states.", "direct_multiphonon_cross_section_at_300_K_cm²": {"HSE06": 9.3e-18, "DD-r²SCAN": 6.4e-20, "HISS": 1.5e-20, "r²SCAN": 1.6e-15}, "its_range_among_the_hybrids_in_decades": 2.8, "in_HSE06": {"coupling_eV_per_u½Å": 0.021, "coupling_taken_at": "Ti_Hf–H_i(0)", "Sommerfeld_factor_at_300_K": 9.2, "coefficient_at_300_K_cm³_per_s": 8.1e-11, "cross_section_cm²": {"150 K": 7.2e-18, "450 K": 2.1e-17}, "its_activation_energy_near_300_K_eV": 0.04}}, "hole_capture": {"reaction": "Ti_Hf–H_i(0) + h⁺ → Ti_Hf–H_i(+1)", "centre": "neutral", "energy_released_eV": {"HSE06": 3.35, "DD-r²SCAN": 3.61, "HISS": 3.52, "r²SCAN": 2.94}, "Marcus's_barrier_eV": {"HSE06": 1.37, "DD-r²SCAN": 1.62, "HISS": 1.31, "r²SCAN": 1.23}, "emitted_light_eV": {"HSE06": 2.35, "DD-r²SCAN": 2.59, "HISS": 2.42, "r²SCAN": 2.06}, "its_width_at_0_K_eV": {"HSE06": 0.56, "DD-r²SCAN": 0.57, "HISS": 0.6, "r²SCAN": 0.54}, "absorbed_light_that_frees_the_carrier_eV": {"HSE06": 4.36, "DD-r²SCAN": 4.65, "HISS": 4.63, "r²SCAN": 3.8}, "doubts_on_the_cross_section": "In HSE06 the capture releases over three times its relaxation energy, where one vibration gives far too little, and other routes usually take over.", "direct_multiphonon_cross_section_at_300_K_cm²": {"HSE06": "under 1e-24", "DD-r²SCAN": "under 1e-24", "HISS": "under 1e-24", "r²SCAN": "under 1e-24"}, "in_HSE06": {"coupling_eV_per_u½Å": 0.002, "coupling_taken_at": "Ti_Hf–H_i(+1)", "Sommerfeld_factor_at_300_K": 1.0}}, "agreement_between_methods": {"the_level_lies": {"in the gap's upper half": "HSE06, DD-r²SCAN, HISS and r²SCAN"}, "the_lower_barrier_on_the_curves_is": {"the electron's": "HSE06, DD-r²SCAN, HISS and r²SCAN"}, "the_electron's_capture_is": {"inverted": "HSE06, DD-r²SCAN, HISS and r²SCAN"}, "the_hole's_capture_is": {"inverted": "HSE06, DD-r²SCAN, HISS and r²SCAN"}, "range_of_λ_among_the_hybrids_as_percent_of_its_mean": 10}, "atoms_in_HSE06": {"orbital_that_takes_the_carrier": "By Löwdin's projections at x = 0.5 and one k-point, which can make like atoms differ, it has 85% on Ti1 (mostly d), and 0% on the half of the atoms that is furthest from the defect.", "bonds_and_near_distances_that_change_most_Å_from_+1_to_0": ["O3–Zr3 2.377 → 2.244", "O3–Ti1 1.953 → 2.079", "O2–Ti1 1.952 → 2.075", "O4–Ti1 1.997 → 2.101", "O8–Ti1 2.271 → 2.361", "Zr2–O4 2.296 → 2.228"], "columns": "atom | place at x = 0, in Å from the defect's middle | move to x = 1, in Å | moments at x = 0 and 1, in μB | Bader charges likewise", "nearest_atoms": ["Ti1 | 0.08 1.15 0.18 | -0.01 -0.06 0.01 | 0.00 0.87 | 2.44 2.10", "H1 | -0.08 -1.15 -0.18 | 0.00 -0.03 -0.04 | 0.00 0.00 | 0.57 0.57", "O2 | 0.98 2.31 -1.11 | 0.06 0.03 -0.05 | 0.00 0.01 | -1.32 -1.38", "O4 | 1.22 2.31 1.33 | 0.01 0.06 0.06 | 0.00 0.02 | -1.33 -1.37", "O5 | 0.47 0.00 1.81 | 0.01 -0.01 0.08 | 0.00 0.00 | -1.32 -1.35", "O6 | 1.66 -0.01 -0.56 | 0.04 -0.05 -0.06 | 0.00 0.01 | -1.34 -1.37", "O7 | 0.98 -2.67 -1.17 | -0.01 -0.03 -0.01 | 0.00 0.00 | -1.40 -1.40", "O8 | -1.58 1.93 -1.17 | -0.04 0.05 -0.03 | 0.00 0.01 | -1.35 -1.37", "Zr1 | -0.35 -1.78 -2.56 | 0.00 0.00 0.00 | 0.00 0.00 | 2.73 2.72", "O9 | 1.22 -2.71 1.35 | 0.00 0.00 -0.01 | 0.00 0.00 | -1.39 -1.39", "O10 | -1.62 -3.01 -1.18 | -0.01 -0.03 0.00 | 0.00 0.00 | -1.39 -1.39", "Hf1 | -2.73 -1.76 0.14 | 0.00 -0.01 -0.01 | 0.00 0.00 | 2.78 2.78", "Zr2 | -0.36 3.34 2.64 | -0.01 -0.02 -0.02 | 0.00 0.01 | 2.75 2.74", "Zr3 | -2.99 0.93 2.64 | 0.01 0.03 -0.02 | 0.00 0.00 | 2.74 2.74"]}, "curves_in_HSE06": {"columns": "x | Q in u½Å | the cell's energy in eV above its own minimum, of Ti_Hf–H_i(+1) | of Ti_Hf–H_i(0). Brackets mark a point that the curve leaves out, as one charge's electrons are changing their state there or before it, and a dash one that wasn't obtained.", "points": ["-1.72 | -2.65 | 2.620 | –", "-1.29 | -1.99 | 1.416 | (3.513)", "-0.87 | -1.33 | 0.614 | 2.600", "-0.43 | -0.67 | 0.149 | 1.515", "0.00 | 0.00 | 0.000 | 0.723", "0.25 | 0.38 | 0.046 | 0.402", "0.50 | 0.77 | 0.183 | 0.177", "0.75 | 1.15 | 0.405 | 0.044", "1.00 | 1.54 | 0.708 | 0.000", "1.45 | 2.22 | 1.443 | 0.136", "1.94 | 2.98 | 2.530 | 0.594", "2.45 | 3.76 | 3.938 | 1.396", "2.99 | 4.59 | 5.726 | 2.598"]}, "host_crystal": {"primitive_cell_Å": ["0.0000 5.0511 0.0000", "-0.0077 0.0000 5.0781", "5.2654 0.0000 -0.0080"], "supercell_matrix": [[-2, 1, -1], [1, -2, -1], [-1, -2, 1]], "nearest_image_Å": 12.5, "means_over_directions_in_r²SCAN": {"optical_permittivity": 4.88, "static_permittivity": 23.6, "mean_longitudinal_optical_phonon_meV": 83}, "masses_of_one_band_and_valley_in_HSE06": {"electron": {"density_of_states": 1.8, "harmonic_mean": 1.8}, "hole": {"density_of_states": 2.5, "harmonic_mean": 1.7}}}, "run_times": ["HSE06 relaxation and search for lower electronic states in our DFT code, 3 runs (145 atoms): 35 to 52 s each on one H100.", "HSE06 in our DFT code: both charges' relaxations, the points of both curves, and the searches for lower electronic states (145 atoms): 284 s on one H100.", "HSE06 relaxation of the perfect supercell, and band edges in the primitive cell, in our DFT code (144 atoms): 24 s on one H200.", "HSE06 electron–phonon couplings with the band edges in our DFT code (145 atoms): 164 s on one H100.", "DD-r²SCAN in our DFT code: both charges' relaxations, the points of both curves, and the searches for lower electronic states (145 atoms): 290 s on one H100.", "DD-r²SCAN relaxation of the perfect supercell, and band edges in the primitive cell, in our DFT code (144 atoms): 24 s on one H200.", "HISS in our DFT code: both charges' relaxations, the points of both curves, and the searches for lower electronic states (145 atoms): 396 s on one H100.", "HISS relaxation of the perfect supercell, and band edges in the primitive cell, in our DFT code (144 atoms): 34 s on one H200.", "r²SCAN in our DFT code: both charges' relaxations, the points of both curves, and the searches for lower electronic states (145 atoms): 1,075 s on 32 vCPUs (AMD EPYC 9755).", "r²SCAN relaxation of the perfect supercell, and band edges in the primitive cell, in our DFT code (144 atoms): 17 s on 32 vCPUs (AMD EPYC)."]}